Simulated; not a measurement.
{"formula": "Sr3Zn4Ga2", "space_group": "C2/m", "property": "Bader charges", "method": {"name": "r²SCAN, with Bader's analysis of the density", "program": "our DFT code", "known_error": "In our tests on over 100 crystals, our DFT code's and VASP's mean charges of an element differed by 0.01 e in the median, and by about 0.3 e at most, in perchlorates, where our DFT code's match a calculation with all the electrons."}, "notes": ["A Bader charge is not an oxidation state: in a salt it's usually smaller, and in an alloy it also counts how the atoms share the space.", "Our own script averages the atoms' charges, and gives any maximum of the density on a bond between two like atoms of a non-metal or metalloid to those atoms.", "Electrons between the atoms, as in an electride, count as an atom's unless the density has a maximum there."], "structure": {"cell": {"a": 11.512, "b": 4.504, "c": 8.931, "beta": 104.56}, "sites": [["Sr", "2a", 0, 0, 0], ["Sr", "4i", 0.3337, 0, 0.3357], ["Zn", "4i", 0.0569, 0, 0.387], ["Zn", "4i", 0.2823, 0, 0.9445], ["Ga", "4i", 0.3928, 0, 0.7232]], "relaxed_in": "r²SCAN", "starting_structure": "a calculated one from the Alexandria database"}, "values": {"mean_charges_e": {"Sr": 1.36, "Zn": -0.57, "Ga": -0.91}, "mean_basin_volumes_Å3": {"Sr": 20.3, "Zn": 25.9, "Ga": 29.9}}, "ground_state": {"method": "r²SCAN", "program": "our DFT code", "energy_above_hull_meV_per_atom": 6, "magnetic_order": "none"}, "run_times": {"this_property": ["Our DFT code, r²SCAN single point with Bader charges (9 atoms, 480 k-points): 16 s on 16 vCPUs (AMD EPYC)."]}}